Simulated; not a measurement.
{"material": "perovskite CaTiO₃ with 1 La for Ca and 1 Na for Ca in 8 formula units, in the lowest arrangement found, stress-free", "wanted": "its permittivity, soft modes and gap, as a capacitor's dielectric", "series": ["perovskite ATiO₃ with 1 La for A and 1 Na for A in 8 formula units, in the lowest arrangement found, stress-free: A changes", "perovskite CaTiO₃ with 1 La for Ca in 8 formula units, made neutral, in the lowest arrangement found, stress-free: what makes it neutral changes", "perovskite CaTiO₃ with 1 La for Ca and 1 M for Ca in 8 formula units, in the lowest arrangement found, stress-free: M changes", "perovskite CaTiO₃ with 1 M for Ca and 1 Na for Ca in 8 formula units, in the lowest arrangement found, stress-free: M changes"], "method": "Plane-wave PAW DFT in VASP 6.6.1 (a patched build, r10), at 0 K and without spin, in a neutral periodic cell, Ca₆LaNaTi₈O₂₄. It has a cutoff of 600 eV, mostly the GW potentials, a correction for Pulay stress, and 8 k-points, moved a quarter of a step off Γ. The learned potential PET-MAD relaxed all 3 distinct arrangements of the added and missing atoms. It then searched for distortions from 40 shaken starts, and PBEsol relaxed its lowest 3 minima and went on from the lowest. Each functional relaxed the atoms and the lattice itself, and went on downhill wherever a vibration at Γ was unstable, alone or with a strain, whose stiffness was taken from the learned potential. So only distortions with this cell's period were tried. Force constants are by central differences: along all 117 directions in PBEsol, and along the soft and polar ones (21 in r²SCAN+rVV10 and 21 in the LDA) in the others, with PBEsol's between the rest. Optical permittivities and Born charges are by perturbation theory, which VASP doesn't have for meta-GGAs. So each permittivity that is labelled r²SCAN+rVV10 has that functional's structure and forces, but PBEsol's optical part and Born charges on that structure. For fields of 1 MV/cm, the atoms are relaxed at fixed strain under the field's forces on their zero-field Born charges, with the symmetry that the field leaves. Gaps are on a finer mesh through Γ. A hybrid's is for the r²SCAN+rVV10 structure, as PBEsol's gap there plus the hybrid's change from it on a coarse mesh. The dielectric-dependent hybrid is PBE0 with its share of exact exchange set to 1 over PBEsol's mean optical permittivity there. In r²SCAN+rVV10 the force on an atom of Na has a numerical ripple as it crosses the real-space grid. That was measured by sliding the whole crystal rigidly, at one k-point, and taken off the force constants, though some of it remains in the structure and in the values in a field. ", "definitions": "Permittivities are relative and at fixed strain, for one domain with classical ions at 0 K, and have no part from moving walls, hopping defects or carriers. a, b and c are the conventional axes of the ideal perovskite structure, as this cell deforms them. Where it shears them, values along a, b and c are along the three perpendicular directions that lie nearest to them. A mean is a third of the trace. A numerical range is for every force constant being 0.1 eV/Å² stiffer or softer, and a permittivity is given as over a value where a direction that carries a dipole is too flat to resolve. The permittivity between two fields is the change in electric displacement over the change in field, each applied to the relaxed cell. An axis's soft mode is the lowest transverse vibration that gives at least a tenth of the ions' permittivity along it, or else the one that gives most. Where several give about a tenth, a slight change in the forces can change which that is. A negative frequency is an imaginary one. A polar distortion is one that allows a polarisation which the ions on their ideal sites wouldn't, and may be only a dopant's off-centring. Shifts are from the nearest ideal sites, less the anions' mean shift. Their polarisation has no part from the electrons, and includes that of the atoms that move around a dopant or vacancy, which isn't ferroelectricity. Space groups hold within 0.012 Å, and coordinations are Hoppe's effective ones. A cell's framework is the bonds of the cations on Ti's sites, up to 1.3 times each one's mean length. The cell counts as its phase while it keeps most of the ideal framework's bonds, gains few others, and keeps roughly its shape, so it may be tilted, distorted, or rebuilt around a dopant.", "known_errors": ["Against measurements, where the first method is judged by marks that were set beforehand. In these checks alone, a cell with any polar distortion counts as having a 1/ε of 0, since none of the measured crystals is ferroelectric.", "1/ε of titanates and KTaO₃ at room temperature, in r²SCAN+rVV10, PBEsol and the LDA: 5 values are off by a mean 46%, 61% and 32%, or with signs −43%, −61% and −12% (mark 20%). That misses. Scored again afterwards, with each polar cell's own permittivity: 5 values are off by a mean 36%, 42% and 32%, or with signs −33%, −41% and −12%.", "1/ε of rutile, titanates and BaZrO₃ under 50 K, in r²SCAN+rVV10, PBEsol and the LDA: 6 values are off by a mean 32%, 49% and 31%, or with signs −27%, −49% and −2.7% (mark 20%). That misses.", "1/ε between undoped oxides or their axes, in r²SCAN+rVV10, PBEsol and the LDA: 20 changes are off by 23%, 24% and 26% of their mean size (mark 50%); the sign is right in 20, 20 and 20 of 20 (mark 80%). That passes. Scored again afterwards, with each polar cell's own permittivity: 20 changes are off by 24%, 26% and 26% of their mean size; the sign is right in 20, 19 and 20 of 20.", "1/ε with doping or alloying, in rutile, perovskites and MgO, where Al in rutile has only a sign, in r²SCAN+rVV10, PBEsol and the LDA: 7 changes are off by 132%, 122% and 136% of their mean size (mark 50%); the sign is right in 8, 5 and 7 of 10 (mark 80%). That misses. Scored again afterwards, with each polar cell's own permittivity: 7 changes are off by 62%, 72% and 63% of their mean size; the sign is right in 8, 6 and 7 of 10.", "Whether a crystal, alloy or strained film is ferroelectric when cold, in r²SCAN+rVV10, PBEsol and the LDA: it's right in 17, 15 and 17 of 19 (mark 80%). That passes.", "SrTiO₃'s permittivity between ±1 MV/cm at room temperature, from a fit that is probably extrapolated, and which of two directions in rutile a field lowers more, in r²SCAN+rVV10, PBEsol and the LDA: 1 value is off by 39%, 54% and 17%, or with signs 39%, 54% and 17% (mark 30%); the sign is right in 1, 1 and 1 of 1 (mark 100%). That misses.", "Undoped oxides' soft modes at room temperature, in r²SCAN+rVV10, PBEsol and the LDA: 11 values are off by a mean 17%, 27% and 15%, or with signs −14%, −27% and −9% (mark 15%). That misses.", "Undoped oxides' lattice constants at room temperature, in r²SCAN+rVV10, PBEsol and the LDA: 12 values are off by a mean 0.2%, 0.3% and 1.2%, or with signs −0.2%, −0.3% and −1.2% (mark 0.5%). That passes.", "Undoped oxides' optical permittivity, which for the first method is PBEsol's on its structure, in r²SCAN+rVV10, PBEsol and the LDA: 7 values are off by a mean 15%, 16% and 15%, or with signs 15%, 16% and 15% (mark 10%). That misses.", "Undoped oxides' gaps, mostly optical ones, in HSE06, the dielectric-dependent hybrid, r²SCAN+rVV10, PBEsol and the LDA: 18 values are off by a mean 8%, 6%, 29%, 42% and 40%, or with signs −2.6%, 3.0%, −29%, −42% and −40% (mark 10%); 11 changes are off by 38%, 20%, 38%, 48% and 43% of their mean size (mark 50%); the sign is right in 10, 11, 10, 9 and 10 of 11 (mark 80%). That passes.", "Undoped CaTiO₃'s permittivity in r²SCAN+rVV10 is about 290 to 590 along its axes, against a measured 170 at room temperature (quoted by Železný and others).", "A ferroelectric cell's permittivity is that of one frozen domain. So a dopant or strain that makes it more polar can lower it here, and yet raise it at room temperature, by bringing the Curie point nearer. No such permittivity has a check against measurements.", "A finer k-mesh moved a soft mode's force constant by up to 0.1 eV/Å² in rutile, anatase and SrTiO₃, which is about 3% of a permittivity of 100, and 30% of one of 1,000. Equivalent axes can differ by as much. Four cases were repeated whole on finer meshes, which moved their gaps by under 1%.", "In the first 63 repeats in Quantum ESPRESSO, with other potentials, PBEsol's 1/ε differed by a median 3%. Soft crystals differed more: KTaO₃'s permittivity was about 330 here and 2,500 there, and BaO's 109 and 75.", "A doped cell is one arrangement, and not an average over them. So the arrangement, and the cell's shape, can decide the sign of a change, and of a trend with the share.", "The learned potential slightly favours polar forms. Of the first 135 cells that were searched again from another seed, two ended lower, by 1 and 4 meV per formula unit. "], "doubts": ["Some of these results are doubtful; see the notes after them."], "static_permittivity_along_a_b_c": {"r²SCAN+rVV10": [293, 158, 91.0], "PBEsol": [355, 172, 76.4], "LDA": [174, 120, 128]}, "mean_static_permittivity": {"r²SCAN+rVV10": 180, "PBEsol": 201, "LDA": 141}, "principal_static_permittivities": {"r²SCAN+rVV10": [89.8, 159, 293], "PBEsol": [76.0, 172, 355], "LDA": [115, 133, 174]}, "optical_permittivity_along_a_b_c": {"PBEsol on the r²SCAN+rVV10 structure": [6.27, 6.14, 6.16], "PBEsol": [6.25, 6.12, 6.08], "LDA": [6.32, 6.2, 6.32]}, "along a (the most polarisable axis in PBEsol)": {"static_permittivity's_numerical_range": {"r²SCAN+rVV10": [258, 341], "PBEsol": [304, 429], "LDA": [162, 189]}, "permittivity_between_fields_of_±1_MV_per_cm": {"r²SCAN+rVV10": 160, "PBEsol": 168, "LDA": 133}, "polarisation_gained_in_each_field_uC_per_cm2": {"r²SCAN+rVV10": [14.12, 14.12], "PBEsol": [14.77, 14.77], "LDA": [11.73, 11.73]}, "energy_stored_in_each_field_J_per_cm3": {"r²SCAN+rVV10": [5.44, 5.44], "PBEsol": [5.69, 5.69], "LDA": [5.21, 5.21]}}, "soft_mode_along_a_b_c_per_cm": {"r²SCAN+rVV10": [70, 99, 129], "PBEsol": [64, 99, 191], "LDA": [88, 106, 106]}, "its_share_of_the_ions'_permittivity": {"r²SCAN+rVV10": [0.68, 0.16, 0.16], "PBEsol": [0.77, 0.59, 0.11], "LDA": [0.43, 0.15, 0.21]}, "the_cell's_lowest_and_highest_optical_vibration_per_cm": {"PBEsol": [64, 804]}, "gap_eV": {"r²SCAN+rVV10": 2.82, "PBEsol": 2.43, "LDA": 2.39, "HSE06": 3.97, "dielectric-dependent hybrid": 3.9}, "dielectric-dependent_hybrid's_share_of_exact_exchange": 0.162, "space_group": {"r²SCAN+rVV10": "Pm, with a polar distortion", "PBEsol": "Pm, with a polar distortion", "LDA": "Pm, with a polar distortion"}, "a_b_c_A": {"r²SCAN+rVV10": [3.818, 3.821, 3.831], "PBEsol": [3.811, 3.815, 3.832], "LDA": [3.776, 3.784, 3.783]}, "angles_deg": {"r²SCAN+rVV10": [89.4, 90.0, 90.0], "PBEsol": [89.3, 90.0, 90.0], "LDA": [89.2, 90.0, 90.0]}, "volume_per_formula_unit_A3": {"r²SCAN+rVV10": 55.88, "PBEsol": 55.71, "LDA": 54.04}, "mean_polar_shift_of_Ti_along_a_b_c_A": {"r²SCAN+rVV10": [0.0, -0.002, 0.074], "PBEsol": [0.0, -0.001, 0.085], "LDA": [0.0, -0.004, 0.05]}, "polarisation_of_the_ions'_shifts_by_formal_charges_uC_per_cm2": {"r²SCAN+rVV10": 11.9, "PBEsol": 13.7, "LDA": 8.6}, "mean_angle_at_the_anions_that_join_octahedra_deg": {"r²SCAN+rVV10": 155.7, "PBEsol": 155.2, "LDA": 154.7}, "what_explains_them_in_r²SCAN+rVV10": {"by_element": {"Ca": {"mean_bond_A": 2.482, "shortest_bond_A": 2.317, "coordination": 7.9, "largest_shift_A": 0.27, "mean_PBEsol_born_charge_along_a_b_c_e": [2.45, 2.49, 2.48]}, "Na": {"mean_bond_A": 2.534, "shortest_bond_A": 2.312, "coordination": 7.5, "largest_shift_A": 0.09, "mean_PBEsol_born_charge_along_a_b_c_e": [1.12, 1.17, 1.05]}, "La": {"mean_bond_A": 2.541, "shortest_bond_A": 2.374, "coordination": 8.8, "largest_shift_A": 0.14, "mean_PBEsol_born_charge_along_a_b_c_e": [4.01, 3.8, 4.32]}, "Ti": {"mean_bond_A": 1.948, "shortest_bond_A": 1.87, "coordination": 5.9, "largest_shift_A": 0.1, "mean_PBEsol_born_charge_along_a_b_c_e": [6.95, 6.73, 6.67]}, "O": {"largest_shift_A": 0.47, "mean_PBEsol_born_charge_along_a_b_c_e": [-3.14, -3.07, -3.07]}}, "framework's_bonds": {"ideal": 48, "lost": 0, "new": 0}, "valence_edge": {"over_the_mean_potential_at_the_oxygen_cores_eV": 121.93, "elements'_shares": {"O": 0.95}}, "conduction_edge": {"over_the_mean_potential_at_the_oxygen_cores_eV": 124.75, "elements'_shares": {"Ti": 0.93, "O": 0.05}}}, "changes": {"from": "perovskite CaTiO₃, stress-free", "1000 over the mean static permittivity": {"r²SCAN+rVV10": 3.5, "PBEsol": 4.8, "LDA": 1.9, "methods_agree_on_the_sign": "yes", "note": "In PBEsol this change is only an estimate, since a direction in the cell that it's compared with is too flat to resolve. With a force constant of 0.02 eV/Å² there, 1000 over that cell's permittivity is 0.2, but it could be from 0 to 0.9."}, "the permittivity between fields of ±1 MV/cm along the most polarisable axis": {"r²SCAN+rVV10": -31.0, "PBEsol": -40.0, "LDA": -16.0, "methods_agree_on_the_sign": "yes"}, "the gap, in eV": {"r²SCAN+rVV10": -0.02, "PBEsol": 0.0, "LDA": -0.03, "HSE06": 0.0, "dielectric-dependent hybrid": 0.04, "methods_agree_on_the_sign": "no"}}, "r²SCAN+rVV10_structure": {"cell_A": [[7.636, 0.0, 0.0], [0.0, 7.641, 0.042], [0.0, 0.042, 7.662]], "fractional_positions": {"Ca": "0.0000 0.9792 0.9830; 0.0000 0.9858 0.4846; 0.0000 0.4736 0.4868; 0.5000 0.0168 0.5251; 0.5000 0.5158 0.0287; 0.5000 0.5237 0.5191", "Na": "0.0000 0.4904 0.9898", "La": "0.5000 0.0129 0.0095", "Ti": "0.2451 0.2511 0.2551; 0.2474 0.2565 0.7546; 0.2471 0.7482 0.2596; 0.2453 0.7435 0.7564; 0.7549 0.2511 0.2551; 0.7526 0.2565 0.7546; 0.7529 0.7482 0.2596; 0.7547 0.7435 0.7564", "O": "0.2966 0.2842 0.9957; 0.0000 0.2923 0.2199; 0.2117 0.9988 0.2066; 0.2085 0.2121 0.4957; 0.0000 0.2262 0.7906; 0.2804 0.0016 0.7810; 0.2174 0.7173 0.9978; 0.0000 0.7209 0.3012; 0.2895 0.4988 0.2879; 0.2898 0.7916 0.4970; 0.0000 0.7915 0.7188; 0.2211 0.5015 0.6988; 0.7034 0.2842 0.9957; 0.5000 0.2012 0.2777; 0.7883 0.9988 0.2066; 0.7915 0.2121 0.4957; 0.5000 0.2730 0.7013; 0.7196 0.0016 0.7810; 0.7826 0.7173 0.9978; 0.5000 0.7734 0.2094; 0.7105 0.4988 0.2879; 0.7102 0.7916 0.4970; 0.5000 0.7129 0.7821; 0.7789 0.5015 0.6988"}}, "notes_on_the_results": {"doubts": ["In r²SCAN+rVV10, PBEsol and the LDA the cell is polar, so its permittivity may be a frozen ferroelectric's, and far from that at room temperature."]}, "run_times": ["a search with the learned potential PET-MAD (40 atoms): 219 s on 16 vCPUs (AMD EPYC).", "PBEsol relaxation in VASP, 4 runs (40 atoms): 242 to 393 s each on 32 vCPUs (AMD EPYC).", "PBEsol forces on displaced atoms in VASP, 8 runs (40 atoms): 1,108 to 2,313 s each on 32 vCPUs (AMD EPYC, Intel Xeon).", "r²SCAN+rVV10 relaxation in VASP, 2 runs (40 atoms): 647 to 1,213 s each on 32 vCPUs (AMD EPYC, Intel Xeon).", "PBEsol permittivity and Born charges by perturbation theory in VASP, 2 runs (40 atoms): 2,804 to 2,853 s each on 32 vCPUs (Intel Xeon).", "r²SCAN+rVV10 forces on displaced atoms in VASP, 6 runs (40 atoms): 956 to 2,023 s each on 32 vCPUs (AMD EPYC, Intel Xeon).", "r²SCAN+rVV10 forces on a crystal that slides across the grid in VASP (40 atoms): 2,646 s on 16 vCPUs (AMD EPYC).", "r²SCAN+rVV10 relaxation under constant forces in VASP, 3 runs (40 atoms): 1,283 to 1,754 s each on 32 vCPUs (AMD EPYC, Intel Xeon).", "r²SCAN+rVV10 levels on a fine mesh in VASP (40 atoms): 657 s on 32 vCPUs (AMD EPYC).", "PBEsol relaxation under constant forces in VASP (40 atoms): 547 s on 32 vCPUs (Intel Xeon).", "PBEsol levels on a fine mesh in VASP, 2 runs (40 atoms): 388 to 525 s each on 32 vCPUs (AMD EPYC, Intel Xeon).", "LDA relaxation in VASP (40 atoms): 665 s on 32 vCPUs (AMD EPYC).", "LDA forces on displaced atoms in VASP, 3 runs (40 atoms): 477 to 1,481 s each on 32 vCPUs (AMD EPYC).", "LDA permittivity and Born charges by perturbation theory in VASP (40 atoms): 1,930 s on 32 vCPUs (Intel Xeon).", "LDA relaxation under constant forces in VASP (40 atoms): 734 s on 32 vCPUs (AMD EPYC).", "LDA levels on a fine mesh in VASP (40 atoms): 600 s on 32 vCPUs (AMD EPYC).", "HSE06 single point in VASP (40 atoms): 1,085 s on 32 vCPUs (AMD EPYC).", "dielectric-dependent hybrid single point in VASP (40 atoms): 868 s on 32 vCPUs (AMD EPYC)."]}